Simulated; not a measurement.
{"formula": "Cs8Ga5H15", "space_group": "Fd-3", "property": "lattice thermal conductivity", "of": {"temperature_K": 600}, "method": {"name": "the phonons' Boltzmann equation by relaxation times, with three-phonon and isotope scattering, and wave-like tunnelling between branches, on forces from r²SCAN", "program": "The DFT code and phono3py 4.13, with our own scripts for the force constants", "known_error": "In our tests near 300 K, some in PBEsol, crystals that were too anharmonic for this method or had imaginary modes came out at 0.3 to 4 times the measured value."}, "notes": ["Hydrogen's zero-point motion is large, and its effect on the force constants is left out. An element's sites are numbered in the order in which the structure lists them.", "The remaining notes are on the crystal's structure and ground state.", "The gap in r²SCAN is typically 20 to 30% too narrow, by our tests."], "caution": "Some of these results are doubtful; see the notes after them.", "structure": {"origin_choice": 2, "cell": {"a": 17.268}, "sites": [["Cs", "16c", 0, 0, 0], ["Cs", "48f", 0.4496, 0.125, 0.125], ["Ga", "8a", 0.125, 0.125, 0.125], ["Ga", "32e", 0.2082, 0.2082, 0.2082], ["H", "8b", 0.625, 0.625, 0.625], ["H", "16d", 0.5, 0.5, 0.5], ["H", "96g", 0.0451, 0.0572, 0.3015]], "relaxed_in": "r²SCAN", "starting_structure": "a measured one, of the deuterated compound, from the Crystallography Open Database"}, "values": {"conductivity_W_per_m_K": null}, "ground_state": {"method": "r²SCAN", "program": "dft", "energy_above_hull_meV_per_atom": 0, "magnetic_order": "none"}, "notes_on_the_results": {"notes": ["The conductivity isn't settled, since the fitted force constants give imaginary phonons, among them one of 17i cm⁻¹ at Γ, with 72% of its kinetic energy on Cs (55% on Cs1 and 17% on Cs2) and 21% on H (21% on H3), so the crystal may be unstable at 0 K in this method, though the error from the fit or the k-points can be as large in a soft mode.", "With the imaginary modes simply left out, phono3py gives 2.2 W/(m K) at 600 K, as a mean over directions. That is by relaxation times and tunnelling, and without four-phonon scattering. It may be far off, and counts as no value. In our test in DFT, five real crystals with modes of up to 110i cm⁻¹ came out at 0.3 to 1.9 times their measured conductivities.", "Its harmonic spectrum, by frozen waves, leaves it unsettled whether any mode is imaginary. The lowest came out at 30i cm⁻¹ at Γ."]}, "run_times": {"this_property": ["Drawing of randomly displaced supercells: 3 s on 4 vCPUs (Intel Xeon).", "r²SCAN single point, 30 runs: from 16 s (168 atoms, 2 k-points) to 3.9 min (280 atoms, 2×2×2 k-mesh) on 16 vCPUs (AMD EPYC), summing to 26 min.", "r²SCAN DFPT permittivity and Born charges with their ground state (56 atoms, 2×2×2 k-mesh, further k-points of its own for the field's response): 28 s on 16 vCPUs (AMD EPYC).", "phono3py, harmonic phonons, after a fit of force constants to given forces (56 atoms, 125 q-points): 2.4 min on 16 vCPUs (AMD EPYC).", "phono3py, phonon Boltzmann transport by relaxation times with three-phonon scattering, after a fit of force constants to given forces (56 atoms, 125 q-points): 5.8 min on 16 vCPUs (AMD EPYC).", "Together these used 9.2 vCPU-hours."]}}